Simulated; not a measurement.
{"formula": "La2Cu2Zn15", "space_group": "R-3m", "property": "plasma frequency and Fermi velocity", "method": {"name": "r²SCAN", "program": "The DFT code and BoltzTraP2 26.3.1", "known_error": "In our tests on 28 metals, its plasma frequencies missed the measured ones by 13% in the median and were mostly too high, most of all in the magnets Fe and FeSn, at 1.7 and 2.6 times the measured."}, "notes": ["BoltzTraP2 interpolated the bands from 12546 irreducible k-points. The sums over the Fermi surface are at 300 K, without spin–orbit coupling. The plasma frequency is Drude's, unscreened. All electrons are taken to have one mean free path λ, which isn't calculated. Correlations that make electrons heavier are left out."], "structure": {"cell": {"a": 8.953, "c": 13.164}, "sites": [["La", "6c", 0, 0, 0.3374], ["Cu", "6c", 0, 0, 0.099], ["Zn", "9d", 0.5, 0, 0.5], ["Zn", "18f", 0.2827, 0, 0], ["Zn", "18h", 0.1662, 0.8338, 0.489]], "relaxed_in": "r²SCAN", "starting_structure": "a calculated one from the Alexandria database"}, "values": {"plasma_frequency_eV": 3.65, "rms_fermi_velocity_1e5_m_per_s": 4.49, "resistivity_times_mean_free_path_1e-16_ohm_m2": 18.3, "lowest_plasma_frequency_eV": 3.51, "highest_plasma_frequency_eV": 3.9, "resistivity_times_mean_free_path_along_best_axis_1e-16_ohm_m2": 16.3, "resistivity_times_mean_free_path_along_worst_axis_1e-16_ohm_m2": 19.5}, "ground_state": {"method": "r²SCAN", "program": "dft", "energy_above_hull_meV_per_atom": 34, "magnetic_order": "none"}, "notes_on_the_results": {"notes": ["The plasma frequency is 3.51 eV in the ab plane and 3.90 along c, with a root mean square of 3.65. On their own k-mesh, these sums have 0.41 states per eV and atom at the Fermi level.", "The resistivity times λ is 19.5 × 10⁻¹⁶ Ω m² in the ab plane and 16.3 along c, with a harmonic mean of 18.3."]}, "run_times": {"this_property": ["r²SCAN single point with band energies, 24 runs (19 atoms, 175 k-points): from 16 s (bands at 44 k-points) to 2.7 min (bands at 1,394 k-points) on 16 vCPUs, summing to 36 min.", "BoltzTraP2, band interpolation and Boltzmann transport, 5 runs (19 atoms, 6 bands): from 3 s (44 irreducible k-points) to 15 s (1,572 irreducible k-points) on 4 vCPUs (AMD EPYC), summing to 32 s.", "BoltzTraP2, band interpolation and Boltzmann transport, 2 runs (19 atoms, 6 bands): 65 s (3,984 irreducible k-points) and 17 min (12,546 irreducible k-points) on 32 vCPUs (AMD EPYC).", "Together these used 20 vCPU-hours."]}}